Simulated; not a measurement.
{"formula": "Y5Ir2O12", "space_group": "C2/m", "property": "magnetic ordering temperature, exchange couplings and magnons", "method": {"name": "r²SCAN fit to collinear orders' energies, with a classical Monte Carlo", "program": "The DFT code and UppASD 6.0.2", "known_error": "On insulators in our tests, it came within a quarter of the measured ordering temperature for 8 of 17, and was mostly too high."}, "notes": ["These values belong to the calculated collinear order, which may well not be the real one, and another order would have others.", "The couplings are from the energies of collinear orders, with the relaxed crystal held. 15 runs were made, in cells of up to 38 atoms. The k-meshes have 45 to 75 points.", "The model leaves out anisotropy, which can hold a collinear order against a small gain.", "The Curie–Weiss temperature is much rougher than an ordering temperature, and can have the wrong sign where couplings compete.", "A coupling's neighbours are the number of such pairs that an atom of its first site has, on average.", "With the same couplings, quantum spins S would have mean-field and Curie–Weiss temperatures (S + 1)/S times as large as these classical ones.", "The values leave out spin–orbit coupling.", "The remaining notes are on the crystal's structure and ground state.", "The ground state's band edges weren't searched for again with spin–orbit coupling, so its gap with that may be too wide. The ground state's two gaps alone don't show whether spin–orbit coupling has inverted the bands.", "The magnetic orders were compared without spin–orbit coupling, which is strong on Ir, and can change which is lowest.", "r²SCAN can choose the wrong magnetic order, or give one to a crystal that really has none."], "caution": "Some of these results are doubtful; see the notes after them.", "values": {"neel_temperature_K": null, "mean_field_temperature_K": null, "curie_weiss_temperature_K": 77, "model_keeps_the_order": false, "magnon_bandwidth_meV": null, "mean_spins_with_what_they_induce_μB": {"Ir": 1.5}, "chief_couplings": [{"pair": "Ir–Ir", "distance_Å": 2.95, "neighbours": 1, "spins": "opposed", "J_meV": 15.9}, {"pair": "Ir–Ir", "distance_Å": 3.0, "neighbours": 1, "spins": "parallel", "J_meV": 26.1}, {"pair": "Ir–Ir", "distance_Å": 5.95, "neighbours": 2, "spins": "opposed", "J_meV": -12.5}, {"pair": "Ir–Ir", "distance_Å": 6.15, "neighbours": 2, "spins": "half opposed", "J_meV": 1.5}]}, "structure": {"cell": {"a": 12.3, "b": 5.954, "c": 7.185, "beta": 107.09}, "sites": [["Y", "2a", 0, 0, 0], ["Y", "4i", 0.3008, 0, 0.1389], ["Y", "4i", 0.3073, 0, 0.6694], ["Ir", "4h", 0, 0.2477, 0.5], ["O", "4i", 0.0001, 0, 0.32], ["O", "4i", 0.4999, 0, 0.6864], ["O", "8j", 0.152, 0.2492, 0.0735], ["O", "8j", 0.1656, 0.2655, 0.5844]], "relaxed_in": "r²SCAN", "starting_structure": "a calculated one from the Alexandria database"}, "ground_state": {"method": "r²SCAN", "program": "dft", "energy_above_hull_meV_per_atom": 9, "magnetic_order": "antiferromagnetic"}, "notes_on_the_results": {"notes": ["They are fitted to E = −Σ J e·e over pairs of unit vectors, so a positive J favours parallel spins. There are 6 couplings, out to 7.2 Å, which take in those of longer bonds. Of the couplings, 2 are too small to tell from none, and taken as none. The fit misses the energies by 1.7 meV per spin, where those energies span 52 meV per spin. So large a misfit could hide weak couplings that matter, so the results are rough.", "All of one atom's couplings add up to: Ir +35.1 meV. In such a sum each counts as positive where it favours this order. In the model, parallel spins lie 7.5 meV per spin above this order, with the structure held.", "Cooled in UppASD, the model ends in a spiral or canted state, 1.9 meV per spin below this order. That gain is 9.7% of the cooled state's energy. In that state the Ir–Ir pairs at 2.95 Å that are opposed in this order have a mean cosine of −0.13, and the Ir–Ir pairs at 3.00 Å that are parallel in this order have a mean cosine of +0.75. The gain is under twice what the fit misses its own energies by, so it doesn't show which state is really lower.", "In a classical Monte Carlo (UppASD) the cooled state orders at 27 K, against 150 K in mean field. Since that state isn't the collinear order that was calculated, neither of its temperatures is given as a value. Its layers or chains are hardly coupled, or their couplings cancel, and a lone layer or chain of such spins never quite orders. So the Monte Carlo's figure is only an estimate: the temperature at which the order spreads across the finite sample that was simulated, or across one of its layers. Whether and where the real crystal orders would depend on its anisotropy and on quantum fluctuations, which are left out.", "The remaining notes are on the crystal's structure and ground state.", "Without a U, the gap in r²SCAN of a compound with moments on an open d shell can be several times too narrow."]}, "run_times": {"this_property": ["r²SCAN single point, 15 runs (spin-polarised): from 13 s (19 atoms, 75 k-points) to 2.6 min (38 atoms, 48 k-points) on 16 vCPUs, summing to 15 min.", "UppASD, classical Heisenberg Monte Carlo temperature scan with the model's ground state (4 spins and 12 couplings per cell, supercells of some thousands of spins): 73 s on 16 vCPUs (AMD EPYC).", "Together these used 4.4 vCPU-hours."]}}